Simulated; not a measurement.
{"material": "amorphous Al₅₀Si₃₉Mg₁₁ oxide", "nominal_atomic_percent": {"Al": 18.94, "Mg": 4.17, "O": 62.12, "Si": 14.77}, "how_its_cells_were_made": "The learned potential PET-MAD-S 1.6 cooled 6 melts of about 100 atoms (starting temperature 3500 to 4300 K) at 78 to 94 K/ps, with its pressure corrected to DFT's, to 45% of their starting temperature, and then to 300 K in a few ps. VASP, in r²SCAN+rVV10 without spin, then relaxed each glass's atoms and volume at 0 K. Springs kept the hot anions from pairing. So fast a quench leaves more disorder than a real glass has, and the composition may really crystallise or unmix.", "cells": 6, "density": {"method": "The volume that VASP's r²SCAN+rVV10 gave after the learned potential's quench.", "known_error": "It was 4% from the measured density (root mean square) in 45 oxide glasses and dense films.", "g_per_cm3": 2.8}, "thermal_conductivity": {"method": "Calculated by the harmonic theory of Allen and Feldman, in r²SCAN+rVV10 without spin, by our plane-wave PAW DFT code. That relaxed each cell's atoms again at its volume, to 0.003 eV/Å, and found its force constants by perturbation theory, at 500 eV and Γ. They were interpolated to 4×4×4 wavevectors, with the long-ranged forces of the Born charges. A mode's diffusivity sums its couplings to the others by the heat flux, and we gave that sum's delta function a Gaussian's standard deviation of 1.4 to 1.5 meV, which is four spacings of the lower half of the modes. The modes have Bose–Einstein statistics, and the structure is frozen at every temperature. Anharmonicity, the long free paths of sound waves, any electrons' heat and a film's interfaces are left out.", "known_error": "It usually reads low, and it failed its check on films. For about 55 bulk oxide glasses at room temperature, it gave a median 0.8 of the measured value, and 0.65 to 1.1 for eight in ten. About a quarter of those were measured as diffusivities, which we multiplied by our own heat capacities. For 19 oxide and nitride films the median was 0.8 too, but that range was 0.5 to 1.6, and it predicted the changes between one laboratory's films no better than assuming none. In–Zn and In–Ga–Zn oxides read 0.45 to 0.75, and no oxide of Hf or Zr could be checked. Other temperatures are nearly unchecked, and the cold values can be much lower still, as Si₃N₄'s was at 100 K.", "numerical_tests": "In tests on three to fourteen oxide cells each, other k-points, a higher cutoff or HSE06 moved the value at 300 K by under 2%. Twice the atoms moved Al₂O₃'s by 2%, and SiO₂'s by −1 ± 8%. VASP's force constants, with our own sum, agreed within 3% in two cells.", "at_300_k_w_per_m_k": 1.16, "its_standard_error_over_the_cells": 0.03, "by_cell_at_300_k_w_per_m_k": {"1": 1.17, "2": 1.27, "3": 1.12, "4": 1.11, "5": 1.15, "6": 1.11}, "thermal_diffusivity_at_300_k_mm2_per_s": 0.533, "by_temperature_w_per_m_k": {"100 K": 0.502, "150 K": 0.749, "200 K": 0.929, "250 K": 1.06, "300 K": 1.16, "400 K": 1.28, "500 K": 1.36, "600 K": 1.4}}, "minimum_thermal_conductivity": {"method": "Cahill and Pohl's formula, for comparison, with the speeds of sound from Voigt's averages of VASP's r²SCAN+rVV10 elastic constants. For those a learned potential proposed how the ions follow a strain.", "known_error": "For about 75 oxides and nitrides, the value at 300 K was a median 1.0 times the measured one, and 0.7 to 1.6 for eight in ten. Such cells' Young's moduli average about a fifth under the measured ones, so the speeds are probably a tenth low.", "longitudinal_and_transverse_speeds_km_per_s": [7.01, 3.9], "at_300_k_w_per_m_k": 1.3, "at_high_temperature_w_per_m_k": 1.6}, "thermodynamics": {"method": "Our harmonic sums over the same r²SCAN+rVV10 modes of our DFT code, at constant volume.", "known_error": "They weren't checked against measurements. They leave out anharmonicity, expansion, the glass transition and the configurational entropy.", "heat_capacity_j_per_g_k": {"100 K": 0.251, "150 K": 0.418, "200 K": 0.561, "250 K": 0.679, "300 K": 0.775, "400 K": 0.913, "500 K": 1.0, "600 K": 1.06}, "vibrational_entropy_at_300_k_j_per_k_and_mole_of_atoms": 13.9, "zero_point_energy_mev_per_atom": 95.4}, "vibrations": {"method": "Our sums over the same harmonic r²SCAN+rVV10 modes and Allen–Feldman diffusivities of our DFT code, with the cells pooled. A participation ratio is 1 where all atoms share a mode's energy equally.", "known_error": "They weren't checked against measurements. In four cells of various glasses, VASP's wavenumbers agreed within about 5 cm⁻¹ (root mean square). So small a cell describes the lowest band poorly, and overstates a localised mode's participation ratio.", "columns": ["per cent of the modes", "their mean diffusivity in mm²/s", "per cent of the conductivity at 300 K", "their mean participation ratio at Γ", "per cent of the infrared intensity at Γ, by the Born charges of every cell"], "by_wavenumber_per_cm": {"0 to 100": [3.9, 1.033, 11.8, 0.41, 0.4], "100 to 200": [11.9, 0.73, 24.8, 0.48, 1.5], "200 to 300": [13.8, 0.614, 22.5, 0.47, 3.4], "300 to 400": [14.0, 0.518, 17.3, 0.48, 7.1], "400 to 500": [11.6, 0.429, 10.3, 0.47, 10.9], "500 to 600": [9.2, 0.338, 5.4, 0.38, 8.5], "600 to 700": [8.3, 0.317, 3.7, 0.34, 10.4], "700 to 800": [7.7, 0.258, 2.2, 0.25, 12.1], "800 to 900": [5.2, 0.165, 0.8, 0.13, 12.0], "900 to 1000": [4.8, 0.145, 0.5, 0.11, 11.0], "1000 to 1100": [5.4, 0.155, 0.4, 0.11, 11.7], "1100 to 1200": [3.8, 0.231, 0.3, 0.09, 9.9], "1200 to 1300": [0.4, 0.098, 0.0, 0.04, 0.9]}}, "dielectric_response": {"method": "Perturbation theory in r²SCAN+rVV10 by our DFT code, on a shifted 2×2×2 mesh, with the ions' part from the harmonic modes at Γ. One soft mode can dominate that part in a cell, so these are medians over every cell.", "known_error": "These weren't themselves checked against measurements. In 356 oxide cells both constants were a median 2% above those of a method in VASP, whose static constant erred by about 25% against measured oxides. That one was 1.6 to 1.8 times too high for five of nine films with much La or Zr, and only 0.4 to 0.6 of the four highest measured constants, those of Nb₂O₅, SrTa₂O₆, LaLuO₃ and a bismuth borate.", "electronic_dielectric_constant": 2.56, "static_dielectric_constant": 7.11, "mean_born_charges_e": {"Al": 2.74, "Mg": 2.07, "O": -1.72, "Si": 3.16}}, "run_times": ["r²SCAN+rVV10 relaxation, perturbation theory with a field and Allen–Feldman sums in our DFT code, 6 runs (97 to 103 atoms): 352 to 425 s each on 16 vCPUs (AMD EPYC)."]}